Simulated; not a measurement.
{"formula": "HfPtSn", "space_group": "F-43m", "property": "an error bar on a formation energy", "method": {"name": "BEEF-vdW's ensemble, starting from the crystal as relaxed in r²SCAN", "program": "VASP 6.6.1", "settings": {"compare": "elements"}, "run_in": "BEEF-vdW", "as_run": ["Energies in BEEF-vdW, by VASP. Each spread is one standard deviation over its ensemble of functionals, with the structures and densities held.", "The crystal was relaxed again in BEEF-vdW, without spin, as its ground state had no moments, and its volume grew by 2.7%."], "by_quantity": ["formation energy: BEEF-vdW, with its ensemble's spread"], "in_general": "The crystal, its elements and competing phases are relaxed in BEEF-vdW, a trained functional with an ensemble of variants (Wellendorff et al., 2012). Of our 124 nonmagnetic compounds, 65% had a measured enthalpy within one spread. BEEF-vdW's formation enthalpies were 0.18 eV per atom too shallow for insulators, 0.12 for carbides, nitrides and borides, and about right for intermetallics. The spread misses errors that all variants share, as in NiO. VASP gives the energies, their parts, forces and stresses, and ASE makes the ensemble's members from the parts. Our own scripts step the structures to their minima, take differences between phases, and work out the members' spread and shares."}, "notes": ["Energies in BEEF-vdW, by VASP. Each spread is one standard deviation over its ensemble of functionals, with the structures and densities held.", "It wasn't set against any competing phase."], "values": {"formation_energy_in_BEEF-vdW_in_eV_per_atom": -0.869, "spread_of_the_formation_energy_over_BEEF-vdW's_ensemble_in_eV_per_atom": 0.193}, "structure": {"cell": {"a": 6.344}, "sites": [["Hf", "4a", 0, 0, 0], ["Pt", "4c", 0.25, 0.25, 0.25], ["Sn", "4b", 0.5, 0.5, 0.5]], "relaxed_in": "r²SCAN", "starting_structure": "a calculated one from the Open Quantum Materials Database"}, "notes_on_the_results": {"notes": ["The crystal was relaxed again in BEEF-vdW, without spin, as its ground state had no moments, and its volume grew by 2.7%.", "Formation energy: −0.869 eV per atom, with a spread of 0.193, from hcp Hf (space group P6_3/mmc), fcc Pt (space group Fm-3m, ferromagnetic in BEEF-vdW, unlike the real metal) and grey Sn (space group Fd-3m)."], "on_the_method": {"uncertainty_of_the_calculation": {"formation energy": "0.19 eV per atom"}}}, "run_times": {"this_calculation": ["VASP, BEEF-vdW single point, 3 runs (3 atoms): from 18 s (4×4×4 k-mesh, light settings) to 23 s (8×8×8 k-mesh) on 16 vCPUs (Intel Xeon), summing to 63 s.", "The learned potential PET-OMat, finite-difference Hessian to precondition DFT's relaxation (3 atoms): 11 s on 4 vCPUs (AMD EPYC).", "VASP, BEEF-vdW relaxation (3 atoms, 5×5×5 k-mesh, 3 steps): 35 s on 16 vCPUs (Intel Xeon).", "VASP, BEEF-vdW single point with its error ensemble, 4 runs: from 19 s (3 atoms, 7×7×7 k-mesh) to 77 s (2 atoms, 3,179 k-points) on 16 vCPUs, summing to 2.6 min.", "Together these used 68 vCPU-minutes."]}}